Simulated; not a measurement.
{"formula": "Tl5Br4F", "space_group": "I4/mmm", "property": "effective masses", "method": {"name": "r²SCAN+rVV10 without spin–orbit coupling or phonons, as the bare bands' conductivity masses, averaged over each edge's carriers at 300 K", "program": "The DFT code and BoltzTraP2 26.3.1", "known_error": "Without spin–orbit coupling, masses in compounds of Tl, Pb, Bi, Po or At can be far off, and in our tests on two lead chalcogenides were about four times the measured ones or more."}, "notes": ["A carrier's mass is the harmonic mean over directions.", "The distance to the next band is the least at one k-point, among the states within 0.1 eV of the edge.", "Spin–orbit coupling on its heavy atoms can change the masses markedly.", "Coordinates of k are in the reciprocal axes of the conventional cell.", "The remaining notes are on the crystal's structure and ground state.", "Without spin–orbit coupling, the gap in r²SCAN+rVV10 of a halide of Tl or Pb is typically about 10% too narrow.", "With spin–orbit coupling a gap in r²SCAN+rVV10 is usually too narrow, so it needn't be nearer the real one than the gap without."], "values": {"electron_mass_mₑ": 1.4, "electron_masses_by_direction_mₑ": {"in the ab plane": 0.97, "along c": 10}, "electron_density_of_states_mass_mₑ": 4.1, "effective_density_of_conduction_states_at_300_K_per_cm3": 2.1e+20, "conduction_bottom_at": "zone-boundary point k = (0.5, 0, 0.5)", "distance_to_the_next_conduction_band_eV": 0.46, "hole_mass_mₑ": 0.75, "hole_masses_by_direction_mₑ": {"in the ab plane": 0.51, "along c": 17}, "hole_density_of_states_mass_mₑ": 1.8, "effective_density_of_valence_states_at_300_K_per_cm3": 6.3e+19, "valence_top_at": "zone-boundary point k = (0.5, 0, 0.5)", "distance_to_the_next_valence_band_eV": 0.12}, "structure": {"cell": {"a": 4.527, "c": 31.713}, "sites": [["Tl", "2a", 0, 0, 0], ["Tl", "4e", 0, 0, 0.2037], ["Tl", "4e", 0, 0, 0.4165], ["Br", "4e", 0, 0, 0.1015], ["Br", "4e", 0, 0, 0.3122], ["F", "2b", 0, 0, 0.5]], "relaxed_in": "r²SCAN+rVV10", "starting_structure": "a calculated one from the Alexandria database"}, "ground_state": {"method": "r²SCAN+rVV10", "program": "dft", "energy_above_hull_meV_per_atom": 91, "magnetic_order": "none"}, "run_times": {"this_property": ["r²SCAN+rVV10 single point with band energies, 2 runs (10 atoms, 25 k-points): 7 s (bands at 1 k-point) and 13 s (bands at 30 k-points) on 4 vCPUs (Intel Xeon).", "r²SCAN+rVV10 single point with band energies, 4 runs (10 atoms, 25 k-points): from 9 s (bands at 167 k-points) to 24 s (bands at 320 k-points) on 16 vCPUs (Intel Xeon), summing to 60 s.", "BoltzTraP2, band interpolation and Boltzmann transport (10 atoms, 4 bands, 282 irreducible k-points): 4 s on 4 vCPUs (AMD EPYC).", "Together these used 18 vCPU-minutes."]}}